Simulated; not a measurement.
{"formula": "MgZrMo3O12", "space_group": "Pna2_1", "property": "Bader charges", "method": {"name": "r²SCAN, with Bader's analysis of the density", "program": "our DFT code", "known_error": "In our tests on over 100 crystals, our DFT code's and VASP's mean charges of an element differed by 0.01 e in the median, and by about 0.3 e at most, in perchlorates, where our DFT code's match a calculation with all the electrons."}, "notes": ["Sites are numbered by element in the order of the structure's list, and are given only where an element's atoms differ by 0.05 e or more.", "A Bader charge is not an oxidation state: in a salt it's usually smaller, and in an alloy it also counts how the atoms share the space.", "Our own script averages the atoms' charges, and gives any maximum of the density on a bond between two like atoms of a non-metal or metalloid to those atoms.", "The remaining notes are on the crystal's structure and ground state.", "In a wide-gap oxide of Ti, V, Nb, Ta, Mo or W, the gap in r²SCAN is typically 0 to 15% below the measured edge of absorption, by our tests."], "values": {"mean_charges_e": {"Mg": 1.79, "Zr": 2.78, "Mo": 2.77, "O": -1.07}, "charges_of_unlike_sites_e": {"O1": -1.02, "O2": -1.13, "O3": -1.04, "O4": -1.12, "O5": -1.12, "O6": -1.02, "O7": -1.03, "O8": -1.13, "O9": -1.11, "O10": -1.03, "O11": -1.03, "O12": -1.11}, "mean_basin_volumes_Å3": {"Mg": 4.7, "Zr": 10.2, "Mo": 11.5, "O": 18.7}}, "structure": {"cell": {"a": 9.634, "b": 9.546, "c": 13.238}, "sites": [["Mg", "4a", 0.0351, 0, -0.0019], ["Zr", "4a", 0.0335, 0.4983, 0.26], ["Mo", "4a", 0.1115, 0.1362, 0.7329], ["Mo", "4a", 0.1285, 0.6574, 0.5224], ["Mo", "4a", 0.2483, 0.2253, 0.388], ["O", "4a", -0.0032, 0.939, 0.144], ["O", "4a", 0.0258, 0.582, 0.6229], ["O", "4a", 0.0726, 0.066, 0.8502], ["O", "4a", 0.0835, 0.3226, 0.7357], ["O", "4a", 0.0812, 0.5804, 0.4042], ["O", "4a", 0.1019, 0.8364, 0.5172], ["O", "4a", 0.1234, 0.1269, 0.4494], ["O", "4a", 0.1254, 0.6119, 0.8304], ["O", "4a", 0.1667, 0.3299, 0.2924], ["O", "4a", 0.1736, 0.8358, 0.9751], ["O", "4a", 0.1967, 0.1276, 0.0442], ["O", "4a", 0.2098, 0.5997, 0.2037]], "relaxed_in": "r²SCAN", "starting_structure": "a measured one from the Crystallography Open Database"}, "ground_state": {"method": "r²SCAN", "program": "our DFT code", "energy_above_hull_meV_per_atom": 0, "magnetic_order": "none"}, "notes_on_the_results": {"notes": ["The basins leave out 10% of the cell, where the density is under 0.001 electrons per bohr³."]}, "run_times": {"this_property": ["Our DFT code, r²SCAN single point with Bader charges (68 atoms, 36 k-points): 83 s on 16 vCPUs (AMD EPYC)."]}}